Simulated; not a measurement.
{"formula": "Gd(NO3)(OH)2", "space_group": "P2_1", "property": "the band gap in the modified Becke–Johnson potential, a semilocal stand-in for a hybrid", "method": {"name": "the mBJ potential, starting from the crystal as relaxed in r²SCAN+rVV10", "program": "VASP 6.6.1", "run_in": "mBJ", "in_general": "Tran and Blaha's potential (2009) is made for gaps. It is self-consistent on the ground state's structure and magnetic order, without spin–orbit coupling. In our tests against measured gaps, it erred by 0.2 eV without bias for 29 common s–p semiconductors, where r²SCAN was 0.55 too low. mBJ averaged 0.7 too low for wide-gap insulators, 0.4 for empty d shells and 1.3 for copper(I). Open d shells can be far off. VASP gives the potential and its levels, and our own scripts find the band edges.", "caveats": ["In an insulator, potentials of this kind put the f levels of Gd too near the Fermi level. So a real gap that involves them usually comes out too small, and is often missing where the shell holds electrons. With a partly filled shell mBJ's gap can also depend on the program. In our four tests, VASP and an all-electron code differed by 0.2 eV with Gd, and by 0.6 to 1.2 with Eu or Np, in both directions.", "The authors of mBJ fitted its two parameters to the measured band gaps of 23 solids, and this crystal may have been among them."]}, "notes": ["In an insulator, potentials of this kind put the f levels of Gd too near the Fermi level. So a real gap that involves them usually comes out too small, and is often missing where the shell holds electrons. With a partly filled shell mBJ's gap can also depend on the program. In our four tests, VASP and an all-electron code differed by 0.2 eV with Gd, and by 0.6 to 1.2 with Eu or Np, in both directions."], "structure": {"cell": {"a": 6.245, "b": 3.71, "c": 7.663, "beta": 97}, "sites": [["Gd", "2a", 0.2362, 0, 0.4059], ["N", "2a", 0.28, 0.3772, 0.0686], ["H", "2a", 0.0999, 0.9968, 0.7613], ["H", "2a", 0.3337, 0.4795, 0.6909], ["O", "2a", 0.0229, 0.0049, 0.6437], ["O", "2a", 0.1546, 0.115, 0.0773], ["O", "2a", 0.3138, 0.5116, 0.9296], ["O", "2a", 0.3742, 0.4974, 0.2146], ["O", "2a", 0.3766, 0.4942, 0.574]], "relaxed_in": "r²SCAN+rVV10", "starting_structure": "a measured one from the Crystallography Open Database"}, "values": {"band_gap_in_mBJ_in_eV": 4.39, "excess_of_the_least_direct_gap_over_the_band_gap_in_mBJ_in_eV": 0}, "notes_on_the_results": {"notes": ["Band gap in mBJ, by VASP, on the structure and in the magnetic order that r²SCAN+rVV10 gave: 4.39 eV, direct. That is in the zone of the magnetic cell, which is twice as large as the crystal's primitive cell and folds its bands.", "The potential's strength c, which follows from the cell's mean of |∇ρ|/ρ, is 1.47. Becke and Johnson's own potential has c = 1.", "Band gap in r²SCAN+rVV10 itself, by our DFT code in the ground state: 4.11 eV, direct.", "Moments within atomic spheres in mBJ: Gd 6.86 μB (r²SCAN+rVV10 has 6.89)."]}, "run_times": {"this_calculation": ["VASP, mBJ ground state and band-edge search, including its r²SCAN start (36 atoms, 36 k-points, spin-polarised): 76 min on 16 vCPUs (AMD EPYC)."]}}